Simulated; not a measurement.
{"series": "decomposition of an adsorbed fragment, as the site changes (reaction: PH* → P* + H*; crystal: Si; face: (001)-2×1; cover of the other sites: none)", "what_changes": "the site", "about": "These values are gathered from the members' own records, and the series may have further members that aren't given here. A pair of members is compared in the methods that have both. The methods disagree on it if two put it in opposite orders, each by more than any stated margin, and it's otherwise too close to tell if one is within that margin. Signs are counted likewise. A percentage is null where the mean size is within the margin. Agreement between methods doesn't show that they're right.", "quantities": [{"quantity": "the barrier from the lowest earlier minimum on the surface to the saddle, in eV", "methods_and_checks": ["Plane-wave PAW DFT on slabs in the DFT code, with no zero-point terms. A learned potential proposed the structures, r²SCAN+rVV10 converged them, and any other method is a single point on those. This sort of step missed our check against measurements. Against a barrier that we estimated from the measured lifetime of SiH₃ on Si(001) and an assumed prefactor, with zero-point terms added and the lowest of our mechanisms, r²SCAN+rVV10 was 0.34 eV too low (36% of its size). On the same structures the error was 0.34 eV (37%) in HSE06-D3(BJ), 0.53 eV (56%) in rev-vdW-DF2, 0.40 eV (43%) in RPBE. RPBE has no dispersion term, so can put a state that dispersion binds, as it does a large adsorbed molecule, far too high. The methods' agreement is therefore also counted without it."], "members": [{"member": "bridging neighbouring atoms of two dimers in one row (Si and Si)", "note": "Its own record lists a doubt. ", "r²SCAN+rVV10": 1.87, "HSE06-D3(BJ)": 2.07, "rev-vdW-DF2": 1.67, "RPBE": 1.81}, {"member": "bridging the two atoms of one dimer (Si and Si)", "note": "Its own record lists a doubt.", "r²SCAN+rVV10": 0.91, "HSE06-D3(BJ)": 1.09, "rev-vdW-DF2": 0.86, "RPBE": 0.89}], "agreement": {"margin": 0.03, "all methods but RPBE": {"on_each_member's_sign": {"agree": 2, "disagree": 0}, "on_each_pair's_order": {"agree": 1, "disagree": 0}}, "all methods": {"on_each_member's_sign": {"agree": 2, "disagree": 0}, "on_each_pair's_order": {"agree": 1, "disagree": 0}}, "HSE06-D3(BJ) against r²SCAN+rVV10": {"on_each_member's_sign": {"agree": 2, "disagree": 0}, "on_each_pair's_order": {"agree": 1, "disagree": 0}, "mean_difference": 0.19, "mean_absolute_difference_as_percent_of_the_mean_size": 13.7, "mean_absolute_difference_in_changes_between_members_as_percent_of_their_mean_size": 2.1}, "rev-vdW-DF2 against r²SCAN+rVV10": {"on_each_member's_sign": {"agree": 2, "disagree": 0}, "on_each_pair's_order": {"agree": 1, "disagree": 0}, "mean_difference": -0.125, "mean_absolute_difference_as_percent_of_the_mean_size": 9.0, "mean_absolute_difference_in_changes_between_members_as_percent_of_their_mean_size": 15.6}, "RPBE against r²SCAN+rVV10": {"on_each_member's_sign": {"agree": 2, "disagree": 0}, "on_each_pair's_order": {"agree": 1, "disagree": 0}, "mean_difference": -0.04, "mean_absolute_difference_as_percent_of_the_mean_size": 2.9, "mean_absolute_difference_in_changes_between_members_as_percent_of_their_mean_size": 4.2}}}, {"quantity": "the largest rise on the whole way from the reactants to the products, any desorption included, in eV", "methods_and_checks": ["Plane-wave PAW DFT on slabs in the DFT code, with no zero-point terms. A learned potential proposed the structures, r²SCAN+rVV10 converged them, and any other method is a single point on those. This sort of step missed our check against measurements. Against a barrier that we estimated from the measured lifetime of SiH₃ on Si(001) and an assumed prefactor, with zero-point terms added and the lowest of our mechanisms, r²SCAN+rVV10 was 0.34 eV too low (36% of its size). On the same structures the error was 0.34 eV (37%) in HSE06-D3(BJ), 0.53 eV (56%) in rev-vdW-DF2, 0.40 eV (43%) in RPBE. RPBE has no dispersion term, so can put a state that dispersion binds, as it does a large adsorbed molecule, far too high. The methods' agreement is therefore also counted without it."], "members": [{"member": "bridging neighbouring atoms of two dimers in one row (Si and Si)", "note": "Its own record lists a doubt. ", "r²SCAN+rVV10": 1.87, "HSE06-D3(BJ)": 2.07, "rev-vdW-DF2": 1.67, "RPBE": 1.81}, {"member": "bridging the two atoms of one dimer (Si and Si)", "note": "Its own record lists a doubt.", "r²SCAN+rVV10": 0.91, "HSE06-D3(BJ)": 1.09, "rev-vdW-DF2": 0.86, "RPBE": 0.89}], "agreement": {"margin": 0.03, "all methods but RPBE": {"on_each_member's_sign": {"agree": 2, "disagree": 0}, "on_each_pair's_order": {"agree": 1, "disagree": 0}}, "all methods": {"on_each_member's_sign": {"agree": 2, "disagree": 0}, "on_each_pair's_order": {"agree": 1, "disagree": 0}}, "HSE06-D3(BJ) against r²SCAN+rVV10": {"on_each_member's_sign": {"agree": 2, "disagree": 0}, "on_each_pair's_order": {"agree": 1, "disagree": 0}, "mean_difference": 0.19, "mean_absolute_difference_as_percent_of_the_mean_size": 13.7, "mean_absolute_difference_in_changes_between_members_as_percent_of_their_mean_size": 2.1}, "rev-vdW-DF2 against r²SCAN+rVV10": {"on_each_member's_sign": {"agree": 2, "disagree": 0}, "on_each_pair's_order": {"agree": 1, "disagree": 0}, "mean_difference": -0.125, "mean_absolute_difference_as_percent_of_the_mean_size": 9.0, "mean_absolute_difference_in_changes_between_members_as_percent_of_their_mean_size": 15.6}, "RPBE against r²SCAN+rVV10": {"on_each_member's_sign": {"agree": 2, "disagree": 0}, "on_each_pair's_order": {"agree": 1, "disagree": 0}, "mean_difference": -0.04, "mean_absolute_difference_as_percent_of_the_mean_size": 2.9, "mean_absolute_difference_in_changes_between_members_as_percent_of_their_mean_size": 4.2}}}, {"quantity": "the reaction energy, in eV", "methods_and_checks": ["Plane-wave PAW DFT on slabs in the DFT code, with no zero-point terms. A learned potential proposed the structures, r²SCAN+rVV10 converged them, and any other method is a single point on those. This sort of step missed our check against measurements. Against a barrier that we estimated from the measured lifetime of SiH₃ on Si(001) and an assumed prefactor, with zero-point terms added and the lowest of our mechanisms, r²SCAN+rVV10 was 0.34 eV too low (36% of its size). On the same structures the error was 0.34 eV (37%) in HSE06-D3(BJ), 0.53 eV (56%) in rev-vdW-DF2, 0.40 eV (43%) in RPBE. RPBE has no dispersion term, so can put a state that dispersion binds, as it does a large adsorbed molecule, far too high. The methods' agreement is therefore also counted without it."], "members": [{"member": "bridging neighbouring atoms of two dimers in one row (Si and Si)", "note": "Its own record lists a doubt.", "r²SCAN+rVV10": -0.94, "HSE06-D3(BJ)": -0.82, "rev-vdW-DF2": -0.61, "RPBE": -0.58}, {"member": "bridging the two atoms of one dimer (Si and Si)", "note": "Its own record lists a doubt.", "r²SCAN+rVV10": -0.05, "HSE06-D3(BJ)": 0.12, "rev-vdW-DF2": 0.11, "RPBE": 0.11}], "agreement": {"margin": 0.03, "all methods but RPBE": {"on_each_member's_sign": {"agree": 1, "disagree": 1}, "on_each_pair's_order": {"agree": 1, "disagree": 0}}, "all methods": {"on_each_member's_sign": {"agree": 1, "disagree": 1}, "on_each_pair's_order": {"agree": 1, "disagree": 0}}, "HSE06-D3(BJ) against r²SCAN+rVV10": {"on_each_member's_sign": {"agree": 1, "disagree": 1}, "on_each_pair's_order": {"agree": 1, "disagree": 0}, "mean_difference": 0.145, "mean_absolute_difference_as_percent_of_the_mean_size": 29.3, "mean_absolute_difference_in_changes_between_members_as_percent_of_their_mean_size": 5.6}, "rev-vdW-DF2 against r²SCAN+rVV10": {"on_each_member's_sign": {"agree": 1, "disagree": 1}, "on_each_pair's_order": {"agree": 1, "disagree": 0}, "mean_difference": 0.245, "mean_absolute_difference_as_percent_of_the_mean_size": 49.5, "mean_absolute_difference_in_changes_between_members_as_percent_of_their_mean_size": 19.1}, "RPBE against r²SCAN+rVV10": {"on_each_member's_sign": {"agree": 1, "disagree": 1}, "on_each_pair's_order": {"agree": 1, "disagree": 0}, "mean_difference": 0.26, "mean_absolute_difference_as_percent_of_the_mean_size": 52.5, "mean_absolute_difference_in_changes_between_members_as_percent_of_their_mean_size": 22.5}}}]}